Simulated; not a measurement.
{"title": "On HfF₄(100), one Hf atom takes 4 CH₃ in exchange for the surface's halide", "sort": "ligand exchange", "process": "A model of a step in thermal atomic layer etching. Materials and reagents are varied systematically, so this pair needn't be a known or workable etch.", "surface": "HfF₄(100). The reacting atom is one of the top Hf atoms, chosen for its low coordination. It starts with 6 F as neighbours, of which 1 F is terminal.", "notation": "Each energy is that of its equation's right side less the left, so it's negative where energy is released. What isn't in square brackets is a gas.", "series": [{"series": "On fluorides and fluorinated surfaces, a metal atom takes 4 CH₃ in exchange for the surface's halide", "what_changes": "the surface", "here": "HfF₄(100)"}, {"series": "On surfaces of HfF₄, a metal atom takes 4 CH₃ in exchange for the surface's halide", "what_changes": "the face or the site", "here": "HfF₄(100)"}, {"series": "On HfF₄(100), one Hf atom takes 4 of an anionic ligand in exchange for the surface's halide", "what_changes": "the ligand", "here": "CH₃"}, {"series": "On HfF₄(100), one Hf atom takes one CH₃ after another", "what_changes": "their number", "here": 4}, {"series": "On fluorides and fluorinated surfaces, a metal atom takes as many CH₃ as its valence", "what_changes": "the surface", "here": "HfF₄(100)"}], "method": {"slab": "The slab was cut from the crystal, at r²SCAN+rVV10's lattice, as a stoichiometric and nonpolar one whose ending the learned potential PET-MAD chose. Both its sides were relaxed in r²SCAN+rVV10 before its lowest atoms were held. For this record DFT relaxed all but the 54 held atoms of the slab's 160 (Hf₃₂F₁₂₈), in a periodic cell of 12.51 by 12.51 Å at 104° (1.52 nm²) that is 32.5 Å high.", "dft": "Plane-wave PAW DFT in our DFT code, with a cutoff of 570 eV (around which the plane waves fade out), the Γ point alone, Gaussian smearing of 0.02 eV and a dipole correction. Each gas is one molecule in a box, at the same cutoff. Structures were converged on r²SCAN+rVV10's own forces, to 0.03 eV/Å unless a doubt says otherwise, by our optimiser, in which a learned potential only chooses the next point. Each energy is then a single point with a search for lower electronic states, magnetic ones included. The values in HSE06-D3(BJ), rev-vdW-DF2, RPBE and ωB97M-V are such single points on r²SCAN+rVV10's structures, and not those methods' own minima or saddles. RPBE has no dispersion term, so can put a state that dispersion binds, as it does a large adsorbed molecule, far too high.", "search": "Each changed surface was searched with the potential PET-MAD-S 1.6, learned from r²SCAN without spin, with D3(BJ) added, in 432 to 624 relaxations from random starts, short hot dynamics, ligands placed anew and hops of anions. Only forms in which every ligand is whole and bonded to the reacting atom, and no other metal atom has moved by over 1.6 Å, were counted. Those counts include a deeper search, from new starts and with more moves of anions, for the surface with 3 CH₃ on its Hf atom and 3 F fewer, the surface with 4 CH₃ on its Hf atom and 4 F fewer and the surface without its Hf atom and 4 F. The vacancy was also searched without the limit on moves, which gained 0.1 eV at most. Molecules' shapes and spins were searched with the learned potential OrbMol-v2. DFT relaxed the lowest one or few of each, and its own lowest is given. A lower form may exist.", "crystal": "The bulk crystal is HfF₄ in the space group C2/c, relaxed in r²SCAN+rVV10, with a 3×3×4 mesh of k-points."}, "known_errors": ["This sort missed our check against the temperatures at which chlorosilanes and TiCl₄ begin to etch fluoride powders, which tests only an order. Over 17 cases, the energy of an atom's whole removal from one flat face in r²SCAN+rVV10 put 28 of 38 like pairs (74%) in the measured order, where the mark was 75% and chance gives 50%. Those cases rest on seven slabs, and no other ligand or sort of surface was tested.", "A search with twice the effort and another seed led DFT to a form of one of the changed surfaces over 0.1 eV lower in 11 of 46 repeated cases (by up to 1.33 eV). Those repeats were made without any deeper search. On halides, slabs with 1.5 to 2.1 times the atoms changed 12 cases' energies by 0.076 eV on average (2.1% of their mean size), and by at most 0.22. VASP, on the same structures and where it found the same total moments, changed 26 cases' energies by 0.035 eV on average (1.3% of their mean size), and by at most 0.18. A finer k-mesh changed 24 cases' energies by 0.007 eV on average (0.2% of their mean size), and by at most 0.08.", "With two or more ligands on the atom, one search alone can miss a far lower form. ", "Molecules and crystals passed our check of the changes between like cases, against measured or tabulated enthalpies, which include the vibrations that these energies lack. r²SCAN+rVV10's mean errors, with their shares of the enthalpies' mean size, were 0.17 eV (5%) for 19 sublimations of halides, 0.10 eV (9%) for 13 gaseous dimers and adducts, 0.31 eV (33%) for 9 gas reactions that each exchange two to four F for Cl (half of it from InF₃ alone) and 0.33 eV (35%) for 4 reactions that form gaseous acetylacetonates. In the first two groups its values mostly lie above the enthalpies. On r²SCAN+rVV10's structures the four shares were 4, 8, 50 and 52% in HSE06-D3(BJ); 11, 10, 39 and 46% in rev-vdW-DF2; 43, 42, 41 and 53% in RPBE; 4, 5, 35 and 24% in ωB97M-V.", "Energies are electronic ones, extrapolated to no smearing, with no zero-point, thermal or entropy terms and no spin–orbit coupling. They hold for this slab and coverage, and the slab's size wasn't varied for this case.", "These are differences between minima. No barrier was calculated, nor any decomposition of the ligands, and each gas is the one written molecule, though some would condense or form larger ones."], "values": [{"quantity": "energy to take up the last ligand from its acid", "definition": "[the surface with 3 CH₃ on its Hf atom and 3 F fewer] + CH₄ → [the surface with 4 CH₃ on its Hf atom and 4 F fewer] + HF", "eV": {"r²SCAN+rVV10": 3.05, "HSE06-D3(BJ)": 2.91, "rev-vdW-DF2": 2.94, "ωB97M-V": 2.99}}, {"quantity": "energy for the atom to leave with its ligands", "definition": "[the surface with 4 CH₃ on its Hf atom and 4 F fewer] → [the surface without its Hf atom and 4 F] + Hf(CH₃)₄", "eV": {"r²SCAN+rVV10": 2.34, "HSE06-D3(BJ)": 2.01, "rev-vdW-DF2": 1.45, "ωB97M-V": 2.42}}, {"quantity": "energy for the atom to leave as its plain halide", "definition": "[the starting surface] → [the surface without its Hf atom and 4 F] + HfF₄", "eV": {"r²SCAN+rVV10": 3.65, "HSE06-D3(BJ)": 3.23, "rev-vdW-DF2": 2.69, "RPBE": 0.81, "ωB97M-V": 3.69}, "agreement": "The 4 methods with dispersion agree on the sign, and span 1.00 eV, or 27% of r²SCAN+rVV10's value. RPBE, without dispersion, has the same sign as r²SCAN+rVV10."}, {"quantity": "energy of the whole removal from this site", "definition": "[the starting surface] + 4 CH₄ → [the surface without its Hf atom and 4 F] + Hf(CH₃)₄ + 4 HF", "eV": {"r²SCAN+rVV10": 13.5, "HSE06-D3(BJ)": 12.57, "rev-vdW-DF2": 12.31, "RPBE": 10.36, "ωB97M-V": 13.27}, "agreement": "The 4 methods with dispersion agree on the sign, and span 1.19 eV, or 9% of r²SCAN+rVV10's value. RPBE, without dispersion, has the same sign as r²SCAN+rVV10."}, {"quantity": "energy of the whole removal from the bulk crystal", "definition": "[one Hf atom's share of the bulk crystal] + 4 CH₄ → Hf(CH₃)₄ + 4 HF", "eV": {"r²SCAN+rVV10": 12.58, "HSE06-D3(BJ)": 11.73, "rev-vdW-DF2": 11.59, "RPBE": 10.04, "ωB97M-V": 12.35}, "agreement": "The 4 methods with dispersion agree on the sign, and span 0.99 eV, or 8% of r²SCAN+rVV10's value. RPBE, without dispersion, has the same sign as r²SCAN+rVV10."}, {"quantity": "energy to take up the last ligand from another reagent", "definition": "[the surface with 3 CH₃ on its Hf atom and 3 F fewer] + Al(CH₃)₃ → [the surface with 4 CH₃ on its Hf atom and 4 F fewer] + AlF(CH₃)₂", "eV": {"r²SCAN+rVV10": 0.88, "HSE06-D3(BJ)": 0.87, "rev-vdW-DF2": 0.84, "ωB97M-V": 0.87}}, {"quantity": "energy of the whole removal from this site by that reagent", "definition": "[the starting surface] + 4 Al(CH₃)₃ → [the surface without its Hf atom and 4 F] + Hf(CH₃)₄ + 4 AlF(CH₃)₂", "eV": {"r²SCAN+rVV10": 4.82, "HSE06-D3(BJ)": 4.42, "rev-vdW-DF2": 3.9, "RPBE": 2.12, "ωB97M-V": 4.8}, "agreement": "The 4 methods with dispersion agree on the sign, and span 0.92 eV, or 19% of r²SCAN+rVV10's value. RPBE, without dispersion, has the same sign as r²SCAN+rVV10."}], "notes": ["In the search for the surface with 3 CH₃ on its Hf atom and 3 F fewer, the learned potential met a form 2.99 eV below its own lowest, in which a ligand broke up or bonded to another atom than a metal's, and which DFT didn't calculate. That potential is unreliable where electrons pass to such a metal: it put a hydride on ZrF₄ 2.2 eV lower with its H moved to an F, which in r²SCAN+rVV10 is 2.7 eV higher.", "With 3 CH₃, a form with a ligand on a neighbouring atom may lie lower.", "In the search for the surface with 4 CH₃ on its Hf atom and 4 F fewer, the learned potential met a form 3.30 eV below its own lowest, in which a ligand broke up or bonded to another atom than a metal's, and which DFT didn't calculate (DFT met a form 0.33 eV lower in which a ligand was no longer bonded to the reacting atom). That potential is unreliable where electrons pass to such a metal: it put a hydride on ZrF₄ 2.2 eV lower with its H moved to an F, which in r²SCAN+rVV10 is 2.7 eV higher.", "With 4 CH₃, 1 CH₃ lies under the surface, and no way there was calculated. So that state's energy isn't that of binding on top."], "states": {"about": "All of these are r²SCAN+rVV10's, unless a key names another method. An atom's number is its place in the cell, and a bonded neighbour is any atom within about 1.3 times the sum of the covalent radii. A slab's gap and edges are those of the whole thin slab at its k-points, surface states and underside included, so they aren't the material's own. Where a molecule has no bound empty level, its LUMO is a state of its box. The dipole is the whole cell's, and is positive where its positive end is on top. Numbers differ from state to state. Positions are those of the reacting atom, its ligands and their bonded neighbours, or of the atoms around a vacancy, with the vacuum along +z.", "each": [{"state": "the starting surface", "formula": "Hf₃₂F₁₂₈", "bonded_neighbours_Å": {"Hf30": "F148 1.87, F128 2.01, F134 2.02, F117 2.02, F139 2.04, F109 2.11"}, "bonds_that_tie_it_to_the_surface_Å": {"Hf30": [2.01, 2.02, 2.02, 2.04, 2.11]}, "bader_charges_e": {"Hf30": 2.91}, "gap_eV": {"r²SCAN+rVV10": 6.05, "HSE06-D3(BJ)": 7.61}, "band_edges_from_the_vacuum_eV": {"r²SCAN+rVV10": {"highest_filled": -10.83, "lowest_empty": -4.78}, "HSE06-D3(BJ)": {"highest_filled": -11.99, "lowest_empty": -4.38}}, "dipole_e_Å": 0.0, "positions_Å": "Hf30 4.20 6.51 17.83; F109 5.38 6.00 16.17; F117 4.10 4.52 18.15; F128 5.95 7.34 18.35; F134 3.69 8.34 17.14; F139 2.76 6.08 16.46; F148 3.32 6.80 19.46"}, {"state": "the surface with 3 CH₃ on its Hf atom and 3 F fewer", "formula": "Hf₃₂C₃H₉F₁₂₅", "other_starts_relaxed_by_dft_lie_higher_by_eV": [0.65, 0.65, 0.71], "bonded_neighbours_Å": {"Hf30": "F145 2.09, F132 2.15, F142 2.17, F109 2.38, C162 2.17, C158 2.23, C166 2.61, H169 2.22"}, "bonds_that_tie_it_to_the_surface_Å": {"Hf30": [2.09, 2.15, 2.17, 2.38]}, "ligands'_bonds_to_metal_atoms_Å": ["CH₃: C158–Hf30 2.23", "CH₃: C162–Hf30 2.17", "CH₃: C166–Hf21 2.24, C166–Hf30 2.61"], "rise_from_its_starting_place_Å": 0.23, "bader_charges_e": {"Hf30": 2.58, "C158": -0.49, "C162": -0.55, "C166": -0.61, "sum over the ligands": -1.56}, "gap_eV": {"r²SCAN+rVV10": 3.15, "HSE06-D3(BJ)": 4.22}, "dipole_e_Å": 0.38}, {"state": "the surface with 4 CH₃ on its Hf atom and 4 F fewer", "formula": "Hf₃₂C₄H₁₂F₁₂₄", "other_starts_relaxed_by_dft_lie_higher_by_eV": [0.0, 0.24, 1.45, 1.83], "bonded_neighbours_Å": {"Hf30": "F131 2.06, F139 2.30, F136 2.34, C161 2.18, C157 2.19, C169 2.60, C165 2.61, H172 2.32, H171 2.34"}, "bonds_that_tie_it_to_the_surface_Å": {"Hf30": [2.06, 2.3, 2.34]}, "ligands'_bonds_to_metal_atoms_Å": ["CH₃: C157–Hf30 2.19", "CH₃: C161–Hf30 2.18", "CH₃: C165–Hf22 2.28, C165–Hf30 2.61", "CH₃: C169–Hf24 2.24, C169–Hf30 2.60"], "rise_from_its_starting_place_Å": 0.58, "bader_charges_e": {"Hf30": 2.51, "C157": -0.53, "C161": -0.52, "C165": -0.55, "C169": -0.6, "sum over the ligands": -2.06}, "gap_eV": {"r²SCAN+rVV10": 3.19, "HSE06-D3(BJ)": 4.25}, "band_edges_from_the_vacuum_eV": {"r²SCAN+rVV10": {"highest_filled": -7.28, "lowest_empty": -4.09}, "HSE06-D3(BJ)": {"highest_filled": -7.91, "lowest_empty": -3.66}}, "dipole_e_Å": 0.55, "positions_Å": "Hf22 7.18 5.65 15.05; Hf24 3.00 2.40 17.84; Hf30 3.94 6.83 18.41; F131 3.49 8.40 17.17; F136 2.73 6.02 16.58; F139 5.71 8.27 18.20; C157 5.01 6.74 20.31; H158 5.02 7.77 20.70; H159 4.55 6.11 21.08; H160 6.07 6.45 20.23; C161 2.03 7.13 19.43; H162 2.05 6.61 20.39; H163 1.87 8.19 19.64; H164 1.14 6.77 18.91; C165 5.53 5.79 16.62; H166 5.15 6.77 16.36; H167 6.09 5.73 17.57; H168 4.83 4.98 16.45; C169 3.38 4.33 18.92; H170 3.42 4.31 20.00; H171 4.38 4.52 18.50; H172 2.56 4.96 18.57"}, {"state": "CH₄", "formula": "CH₄", "bonded_neighbours_Å": {"H1": "C2 1.09"}, "bader_charges_e": {"H1": -0.01, "C2": 0.02}}, {"state": "HF", "formula": "HF", "bonded_neighbours_Å": {"H1": "F2 0.92"}, "bader_charges_e": {"H1": 0.72, "F2": -0.72}}, {"state": "the surface without its Hf atom and 4 F", "formula": "Hf₃₁F₁₂₄", "other_starts_relaxed_by_dft_lie_higher_by_eV": [0.05, 0.13, 0.31], "bonded_neighbours_Å": {"F136": "Hf30 1.91", "F115": "Hf24 1.88", "Hf21": "F126 1.88, F138 1.89, F108 2.01, F109 2.11, F125 2.13, F112 2.14", "Hf24": "F115 1.88, F140 1.89, F141 2.03, F116 2.07, F121 2.11, F130 2.13", "Hf29": "F143 1.86, F129 2.03, F123 2.05, F128 2.06, F127 2.06, F137 2.08", "Hf22": "F52 2.02, F50 2.03, F112 2.04, F53 2.04, F45 2.08, F118 2.08, F111 2.09", "F126": "Hf21 1.88", "Hf25": "F139 1.88, F131 1.91, F122 2.13, F141 2.14, F117 2.15, F114 2.16, F108 2.20"}, "gap_eV": {"r²SCAN+rVV10": 5.8, "HSE06-D3(BJ)": 7.39}, "dipole_e_Å": -0.1, "positions_Å": "Hf21 -1.84 -3.47 17.81; Hf22 -2.16 -6.42 15.01; Hf24 2.93 2.53 17.92; Hf25 -0.41 0.39 17.89; Hf29 2.57 10.26 16.90; F115 2.97 4.06 19.01; F126 -1.27 -4.56 19.22; F136 2.88 6.15 16.21"}, {"state": "Hf(CH₃)₄", "formula": "HfC₄H₁₂", "bonded_neighbours_Å": {"Hf1": "C10 2.19, C6 2.19, C14 2.19, C2 2.19"}, "bader_charges_e": {"Hf1": 2.28, "C2": -0.54, "C6": -0.54, "C10": -0.54, "C14": -0.54}, "homo_lumo_gap_eV": {"r²SCAN+rVV10": 5.08, "HSE06-D3(BJ)": 6.06}, "positions_Å": "Hf1 8.28 8.61 8.86; C2 7.05 6.81 9.03; H3 7.47 6.09 9.75; H4 6.03 7.04 9.38; H5 6.95 6.29 8.08; C6 7.37 9.99 7.41; H7 7.28 9.53 6.42; H8 6.37 10.30 7.72; H9 7.97 10.90 7.30; C10 8.41 9.60 10.82; H11 7.42 9.87 11.20; H12 8.87 8.95 11.57; H13 9.00 10.52 10.77; C14 10.29 8.07 8.19; H15 10.29 7.67 7.17; H16 10.97 8.93 8.20; H17 10.75 7.30 8.83"}, {"state": "HfF₄", "formula": "HfF₄", "bonded_neighbours_Å": {"Hf1": "F5 1.89, F2 1.89, F4 1.89, F3 1.89"}, "bader_charges_e": {"Hf1": 2.78, "F5": -0.69}}, {"state": "Al(CH₃)₃", "formula": "AlC₃H₉", "bonded_neighbours_Å": {"Al1": "C2 1.95, C10 1.95, C6 1.95"}, "bader_charges_e": {"Al1": 2.35, "C10": -0.75}}, {"state": "AlF(CH₃)₂", "formula": "AlC₂H₆F", "bonded_neighbours_Å": {"Al1": "F2 1.66, C3 1.94, C7 1.94"}, "bader_charges_e": {"Al1": 2.41, "F2": -0.89, "C7": -0.77}}]}, "run_times": ["r²SCAN+rVV10 relaxation in our DFT code, with the learned potential PET-MAD choosing the steps, 20 runs (155 to 172 atoms): 59 to 2,251 s each on 16 vCPUs (AMD EPYC, Intel Xeon).", "r²SCAN+rVV10 single point in our DFT code, with a search for lower electronic states, 20 runs (155 to 172 atoms): 144 to 827 s each on 16 vCPUs (AMD EPYC, Intel Xeon).", "search for low forms with the learned potential PET-MAD and D3(BJ), 7 runs (155 to 172 atoms): 2,060 to 8,817 s each on 16 vCPUs (AMD EPYC, Intel Xeon).", "search for low forms with the learned potential PET-MAD and D3(BJ), 5 runs (155 to 169 atoms): 2,916 to 3,355 s each on 32 vCPUs (AMD EPYC).", "rev-vdW-DF2 single point in our DFT code, with a search for lower electronic states, 5 runs (155 to 172 atoms): 68 to 144 s each on 16 vCPUs (AMD EPYC).", "RPBE single point in our DFT code, with a search for lower electronic states, 5 runs (155 to 172 atoms): 55 to 248 s each on 16 vCPUs (AMD EPYC, Intel Xeon).", "HSE06-D3(BJ) single point in our DFT code, with a search for lower electronic states, 3 runs (155 to 169 atoms): 26 to 29 s each on one H200.", "ωB97M-V single point in our DFT code, with a search for lower electronic states, 3 runs (155 to 169 atoms): 72 to 79 s each on one H200.", "HSE06-D3(BJ) single point in our DFT code, with a search for lower electronic states (172 atoms): 1,344 s on 16 vCPUs (AMD EPYC).", "a run of our DFT code that needed more memory (172 atoms): 2,069 s on 16 vCPUs (Intel Xeon).", "ωB97M-V single point in our DFT code, with a search for lower electronic states (172 atoms): 2,857 s on 32 vCPUs (AMD EPYC).", "search for a molecule's low forms with the learned potential OrbMol-v2, 6 runs (2 to 17 atoms): 12 to 46 s each on 8 vCPUs (AMD EPYC, Intel Xeon).", "r²SCAN+rVV10 relaxation of a molecule in our DFT code, with the learned potential OrbMol-v2 choosing the steps, 6 runs (2 to 17 atoms): 12 to 28 s each on 16 vCPUs (AMD EPYC).", "r²SCAN+rVV10 single point of a molecule in our DFT code, with a search for lower electronic states, 6 runs (2 to 17 atoms): 32 to 92 s each on 8 vCPUs (AMD EPYC).", "rev-vdW-DF2 single point of a molecule in our DFT code, with a search for lower electronic states, 6 runs (2 to 17 atoms): 18 to 53 s each on 8 vCPUs (AMD EPYC).", "RPBE single point of a molecule in our DFT code, with a search for lower electronic states, 6 runs (2 to 17 atoms): 9 to 34 s each on 8 vCPUs (AMD EPYC).", "HSE06-D3(BJ) single point of a molecule in our DFT code, with a search for lower electronic states, 4 runs (2 to 13 atoms): 19 to 41 s each on 8 vCPUs (AMD EPYC).", "ωB97M-V single point of a molecule in our DFT code, with a search for lower electronic states, 2 runs (2 to 5 atoms): 66 to 72 s each on 8 vCPUs (AMD EPYC).", "HSE06-D3(BJ) single point in our DFT code, with a search for lower electronic states (155 atoms): 26 s on one H100.", "ωB97M-V single point in our DFT code, with a search for lower electronic states (155 atoms): 77 s on one H100.", "HSE06-D3(BJ) single point of a molecule in our DFT code, with a search for lower electronic states (17 atoms): 12 s on one H100.", "ωB97M-V single point of a molecule in our DFT code, with a search for lower electronic states, 3 runs (10 to 17 atoms): 19 to 21 s each on one H200.", "HSE06-D3(BJ) single point of a molecule in our DFT code, with a search for lower electronic states (5 atoms): 11 s on one H200.", "ωB97M-V single point of a molecule in our DFT code, with a search for lower electronic states (5 atoms): 17 s on one H100.", "a run of our DFT code that needed more memory, 2 runs (10 to 13 atoms): 31 to 49 s each on 8 vCPUs (AMD EPYC).", "r²SCAN+rVV10 single point of the bulk crystal in our DFT code, with a search for lower electronic states (30 atoms): 32 s on 16 vCPUs (AMD EPYC).", "rev-vdW-DF2 single point of the bulk crystal in our DFT code, with a search for lower electronic states (30 atoms): 13 s on 16 vCPUs (AMD EPYC).", "RPBE single point of the bulk crystal in our DFT code, with a search for lower electronic states (30 atoms): 12 s on 16 vCPUs (AMD EPYC).", "HSE06-D3(BJ) single point of the bulk crystal in our DFT code, with a search for lower electronic states (30 atoms): 26 s on one H200.", "ωB97M-V single point of the bulk crystal in our DFT code, with a search for lower electronic states (30 atoms): 43 s on one H200."]}